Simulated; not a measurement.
{"formula": "FeNi4Cu3", "space_group": "I4/mmm", "property": "relaxed structure and formation energy", "method": {"name": "r²SCAN", "program": "dft", "known_error": "On magnetic metals in our tests, it missed measured formation enthalpies by 0.08 eV per atom and volumes by 2% on average. Its competing phases and elements may have used any of our builds. Put on one zero, their energies agreed within 0.13 meV per atom in nine of ten, but about one magnetic run in fifty ended in another state."}, "notes": ["A learned potential took the relaxation's first steps, and DFT finished it. No distortion of lower symmetry was looked for, except any that an order of spins or orbitals brings, so the crystal may be unstable against one.", "The hull is built from a list of measured and predicted phases of these elements, in the same method. Most of those were relaxed by a learned potential and then loosely by DFT, which in a few left the potential's cell as it was.", "In our tests the cohesive energies of 22 transition metals missed by 0.4 eV per atom on average, and a compound carries its elements' errors in proportion.", "The states at the Fermi level are averaged over about 0.1 eV.", "A label such as Cu1 counts that element's sites, in the structure's order.", "The formation energy is relative to ferromagnetic bcc Fe, ferromagnetic fcc Ni and fcc Cu.", "Our list of phases has no other structure of this formula, so none was compared.", "r²SCAN puts the magnetic metals Cr, Fe and Co too low in energy beside many of their compounds, so one that has been made can seem unstable, most of all where that element is among its competing phases. In our tests, the formation energies of CoSb, Co₂P, Zr₂Co, HfCo₂, FeGe, FeSi and Cr₃Si lay about 0.1 to 0.2 eV per atom above measured ones, but those of Pt's alloys with Cr or Fe (CrPt₃, FePt, FePt₃ and Fe₃Pt) lay about as far below.", "r²SCAN can give a metal moments that are too large, or that the real one lacks, and can choose the wrong order."], "caution": "Some of these results are doubtful; see the notes after them.", "values": {"formation_energy_eV_per_atom": 0.016, "energy_above_hull_meV_per_atom": 81, "cohesive_energy_eV_per_atom": 4.35, "band_gap_eV": 0.0, "states_at_fermi_level_per_eV_per_atom": 0.6, "unenhanced_sommerfeld_coefficient_mJ_per_K2_per_mol_of_atoms": 1.4, "density_g_per_cm3": 9.08, "volume_Å3_per_atom": 11.0, "magnetic_order": "ferromagnetic", "kind_of_order_is_decided_in_this_method": false, "net_moment_μB_per_formula_unit": 5.07, "dimensions_of_bonding": 3, "is_polar": false, "nearest_neighbours_Å": {"Fe–Ni": 2.46, "Ni–Cu": 2.46}, "neighbours": {"Fe": "8 Ni at 2.46 Å and 4 Cu at 2.54 Å [cuboctahedron]", "Ni": "2 Fe at 2.46 Å, 6 Cu (2 at 2.46, 2 at 2.48 and 2 at 2.49 Å) and 4 Ni at 2.54 Å [cuboctahedron]", "Cu1": "8 Ni at 2.46 Å and 4 Fe at 2.54 Å [cuboctahedron]", "Cu2": "8 Ni (4 at 2.48 and 4 at 2.49 Å) and 4 Cu at 2.54 Å [cuboctahedron]"}, "shortest_distances_of_other_pairs_Å": {"Fe–Fe": 3.6}, "lowest_mixture_of_other_formulas": [{"formula": "FeNi3", "space_group": "Pm-3m", "share_of_atoms": 0.4, "formation_energy_eV_per_atom": -0.13, "structure_is_from": "the Materials Project"}, {"formula": "Cu", "share_of_atoms": 0.375}, {"formula": "FeNi8", "space_group": "I4/mmm", "share_of_atoms": 0.225, "formation_energy_eV_per_atom": -0.06, "structure_is_from": "Alexandria"}], "energy_above_that_mixture_meV_per_atom": 81}, "structure": {"cell": {"a": 3.595, "c": 13.615}, "sites": [["Fe", "2a", 0, 0, 0], ["Ni", "8g", 0, 0.5, 0.1236], ["Cu", "2b", 0, 0, 0.5], ["Cu", "4e", 0, 0, 0.2506]], "relaxed_in": "r²SCAN", "before_relaxation": {"source": "a calculated one from the Alexandria database", "space_group": "I4/mmm", "cell": {"a": 3.625, "c": 13.822}, "sites": [["Fe", "2a", 0, 0, 0], ["Ni", "8g", 0, 0.5, 0.123], ["Cu", "2b", 0, 0, 0.5], ["Cu", "4e", 0, 0, 0.2507]]}}, "notes_on_the_results": {"notes": ["The magnetic order is undecided, since the lowest states are too close to rank with confidence."]}, "run_times": {"relaxation_and_ground_state": ["The learned potential PET-OMat, first guess at the structure, which DFT may not use (8 atoms): 14 s on 4 vCPUs (AMD EPYC).", "r²SCAN single point, 8 runs: from 9 s (8 atoms, 100 k-points, spin-polarised) to 33 s (16 atoms, 256 k-points, spin-polarised, light settings) on 4 vCPUs (AMD EPYC), summing to 2.7 min.", "r²SCAN single point, 5 runs (spin-polarised): from 16 s (16 atoms, 256 k-points, light settings) to 51 s (32 atoms, 144 k-points, light settings) on 16 vCPUs, summing to 2.4 min.", "r²SCAN relaxation, 2 runs (512 k-points, spin-polarised, 5 steps): 11 s (8 atoms) and 39 s (16 atoms) on 16 vCPUs (AMD EPYC).", "r²SCAN single point with band energies (8 atoms, 1,024 k-points, bands at 223 k-points, spin-polarised): 18 s on 16 vCPUs (AMD EPYC).", "Together these used 68 vCPU-minutes."]}}